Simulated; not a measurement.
{"formula": "NbV3Pd12", "space_group": "P4/mmm", "property": "magnetic ground state among collinear orders", "method": {"name": "r²SCAN", "program": "dft", "known_error": "On metals of V to Ni other than oxides and halides in our tests, it told rightly whether a magnet has a net moment or is an antiferromagnet in 82 of 96, made strong magnets' net moments 14% too large on average, and gave moments to 13 of 22 that have no magnetic order. Its competing phases and elements may have used any of our builds. Put on one zero, their energies agreed within 0.13 meV per atom in nine of ten, but about one magnetic run in fifty ended in another state."}, "notes": ["The moments are spins alone, and a site's is that within a sphere whose radius is about 0.4 of its atom's shortest bond.", "A label such as V1 counts that element's sites, in the structure's order.", "Plain r²SCAN's moments in the antiferromagnetic metals that we tested were about right where the measured ones are large, but 1 to 2 μB too high where those are about 2 μB or less. Plain r²SCAN also gives moments, small or large, to many metals that have no magnetic order."], "caution": "Some of these results are doubtful; see the notes after them.", "structure": {"cell": {"a": 3.904, "c": 15.594}, "sites": [["Nb", "1a", 0, 0, 0], ["V", "1b", 0, 0, 0.5], ["V", "2g", 0, 0, 0.2584], ["Pd", "1c", 0.5, 0.5, 0], ["Pd", "1d", 0.5, 0.5, 0.5], ["Pd", "2h", 0.5, 0.5, 0.2498], ["Pd", "4i", 0, 0.5, 0.1241], ["Pd", "4i", 0, 0.5, 0.3753]], "relaxed_in": "r²SCAN", "starting_structure": "a calculated one from the Alexandria database"}, "values": {"magnetic_order": "antiferromagnetic", "kind_of_order_is_decided_in_this_method": true, "net_moment_μB_per_formula_unit": 0.0, "site_moments_μB": {"V1": [2.0, -2.0], "V2": [1.94, -1.94]}, "list_of_orders": [{"order": "the ground state's order (spins opposed in all of the V1–V2 pairs at 3.77 Å, all of the V1–V1 pairs at 3.91 Å and all of the V2–V2 pairs at 7.98 Å)", "energy_meV_per_magnetic_atom": -15.2}, {"order": "spins opposed in all of the V1–V2 pairs at 3.77 Å, all of the V1–V1 pairs at 3.91 Å and none of the V2–V2 pairs at 7.98 Å", "energy_meV_per_magnetic_atom": -13.4}, {"order": "parallel spins", "energy_meV_per_magnetic_atom": 0}]}, "ground_state": {"method": "r²SCAN", "program": "dft", "energy_above_hull_meV_per_atom": 8}, "notes_on_the_results": {"notes": ["By their coarse meshes of k-points, the list's energies can be several meV off.", "Spins are opposed in all of the V1–V2 pairs at 3.77 Å and in all of the V1–V1 pairs at 3.90 Å.", "This is the lowest state found from 14 collinear starts. The list's distances and energies, per V, are from rougher runs with fewer k-points, on the structure relaxed from parallel spins. With the two compared states relaxed and with the full k-points, this state lies 21 meV per V below parallel spins. The list leaves out further states, from +3.1 up."]}}